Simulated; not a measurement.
{"formula": "BeO", "space_group": "P4_2/mnm", "property": "point defect", "of": {"defect": "Cu on Be's site"}, "method": {"name": "r²SCAN supercell at one k-point, searched from several starting structures in PBEsol, corrected for its size, and set against HSE06's band edges", "program": "VASP 6.6.1, with our DFT code for the band edges and the permittivity, and pydefect 0.10.1 for the correction", "known_error": "Twenty-four acceptors' levels were 0.26 eV from measured ones on average, and mostly too deep; formation energies were 0.5 eV off for Schottky and Frenkel pairs, nearly all in halides, and a like calculation of neutral oxygen vacancies was 0.8 eV off."}, "notes": ["Charges from +3 to −3 were calculated, in a supercell of 128 atoms whose images lie 10.7 Å apart. There, at one mean-value k-point, away from Γ, VASP relaxed 23 defect structures with PBEsol, and then, with r²SCAN, the best at each charge that the defect held. A relaxation stops, often at its first step in the second functional, once it is predicted to gain under 4 meV more in the first or 8 meV in the second, and that gain is counted. One that runs out of steps may have up to 50 meV left. The size correction (after Kumagai and Oba) uses a static permittivity of 5.7 to 7.3 by axis.", "Where Cu has a partly filled d or f shell, its levels are less sure, since r²SCAN misplaces such a shell.", "The remaining notes are on the crystal's structure and ground state.", "A real form can lie above another if it is made at high pressure or temperature. DFT can also misrank two forms, as r²SCAN puts rutile above anatase, and hcp Co above bcc.", "The gap in r²SCAN is typically 20 to 30% too narrow, by our tests."], "caution": "Some of these results are doubtful; see the notes after them.", "values": {"host_band_gap_eV": 9.14, "stable_charges": [1, 0, -1, -3], "further_charges_may_be_stable": true, "transition_levels": [{"charges": "+1/0", "above_valence_band_eV": 1.61, "below_conduction_band_eV": 7.53}, {"charges": "0/-1", "above_valence_band_eV": 4.14, "below_conduction_band_eV": 5.0}, {"charges": "-1/-3", "above_valence_band_eV": 8.42, "below_conduction_band_eV": 0.72}], "formation_energy_with_fermi_level_at_valence_band_top_eV": {"+1": 0.45, "0": 2.06, "-1": 6.2, "-3": 23.04}, "formation_energy_with_fermi_level_in_mid_gap_eV": 1.63, "growth_for_these_energies": {"favours_the_defect": "most", "chemical_potentials_from_elements_at_0_K_eV": {"Cu": -0.44, "Be": -4.83}, "in_equilibrium_with": ["solid CuO from the Materials Project"]}, "unpaired_electrons": {"+1": 2, "0": 1, "-1": 0, "-3": 0}, "capture_of_a_carrier": {"charge_before": 0, "captures": "electron", "zero_phonon_line_eV": 5.0, "relaxation_energy_eV": 1.15, "mean_phonon_energy_meV": 109, "huang_rhys_factor": 10.5, "classical_barrier_to_nonradiative_capture_eV": 3.22, "emission_peak_if_radiative_eV": 3.85, "emission_width_at_300_K_eV": 0.85}}, "structure": {"cell": {"a": 4.604, "c": 2.683}, "sites": [["Be", "4f", 0.1733, 0.1733, 0], ["O", "4g", 0.1889, 0.8111, 0]], "relaxed_in": "r²SCAN", "starting_structure": "a calculated one from the Materials Project"}, "ground_state": {"method": "r²SCAN", "program": "our DFT code", "energy_above_hull_meV_per_atom": 15, "magnetic_order": "none"}, "notes_on_the_results": {"notes": ["Aligned by the mean electrostatic potential, HSE06's valence-band top lies 0.88 eV below r²SCAN's, and its conduction-band bottom 0.15 eV above r²SCAN's, whose gap is 8.10 eV with the supercell's settings. Unless it is said below, a deep level stays put while those edges move, so its depth changes by that edge's shift.", "The level (−1/−3) takes more than one electron at once (negative U), and there the charge −2 lies 0.52 eV higher with its hole self-trapped (and its self-interaction taken out).", "At a charge of −1, it has 4 O at 1.89 to 2.02 Å, where Be had 4 O at 1.61 to 1.67 Å. At a charge of 0, with one unpaired electron and 70% of the atoms' spin on one Cu, it has 4 O at 1.87 Å, where Be had 4 O at 1.61 to 1.67 Å. At a charge of +1, with two unpaired electrons and 50% of the atoms' spin on one Cu, it has 4 O at 1.80 to 1.85 Å, where Be had 4 O at 1.61 to 1.67 Å. At a charge of −3, it has 3 O at 1.94 to 2.27 Å and 3 Be at 2.12 to 2.17 Å, where Be had 4 O at 1.61 to 1.67 Å (of which 1 O is now 2.40 Å away), and lies 0.5 Å off the site, and one O atom has moved 0.9 Å away from the defect's site. At a charge of +2, with three unpaired electrons and 35% of the atoms' spin on one Cu, it has 4 O at 1.79 to 1.85 Å, where Be had 4 O at 1.61 to 1.67 Å.", "At a charge of 0 the defect can capture an electron from the conduction-band bottom, which frees 5.00 eV. The atoms then move, by 1.1 amu^½ Å in mass-weighted distance, and give 1.15 eV to phonons, so the emission peaks at 3.85 eV. Of that relaxation, 0.41 eV is the correction for the cell's size, mostly for the ions' polarisation beyond it. The motion and its forces are only those within the cell. By the forces that set off that motion, the phonons' mean energy is 109 meV, and so the Huang–Rhys factor is 11. That makes the band 0.83 eV wide at half its height in the cold, and 0.85 eV at 300 K. The two states' parabolas cross 3.2 eV up, which is the classical barrier to capture without light. Any error in HSE06's gap passes into these energies. Stiff modes rule the phonons' mean energy, so the Huang–Rhys factor is a lower bound. In our tests in GaN, this method's emission peaks were 0.15 to 0.9 eV too low.", "At a charge of +2, but for the move of the valence-band top to HSE06's, holes are bound hardly more deeply than in the perfect crystal, if at all, and may lie on the host. So that charge isn't counted. Whether a charge more positive than +1 is stable isn't known, since that turns on an energy that this method can't give.", "These numbers aren't settled, and are only for information. With the Fermi level at the valence-band top, the formation energy came out at 2.69 eV at a charge of +3 and 0.27 eV at +2. Counted from the valence-band top, the runs put the level (+2/+1) at 0.17 eV.", "With the Fermi level at the valence-band top, the formation energy is 15.13 eV at a charge of −2. By these runs that charge is never stable.", "O₂ is taken as no richer than at 1000 K and 1 bar, and all else is at 0 K. With the Fermi level less than 2.94 eV below the conduction-band bottom its energy is below zero, so it would form until it had pushed the Fermi level back.", "The size correction reaches 2.1 eV, so the energy at a charge of −3 is less sure. Each charge's spin was chosen in PBEsol, at a k-point that splits degenerate levels, so a higher one may be the true one. Only the nearest neighbours are listed, so longer bonds may be left out. HSE06 often makes so wide a gap too narrow, by a few tenths of an eV or, in the widest, by over 2 eV, so levels may lie further from one edge or both than is given, and one just inside the true gap may be missed. The edges' error also passes into the formation energies of charged states, and of those with a shallow or localised carrier.", "The remaining notes are on the crystal's structure and ground state.", "The crystal lies 15 meV per atom above another structure of this formula, a measured one (COD 9008861) in space group P6_3mc."]}, "run_times": {"this_property": ["Our DFT code, r²SCAN single point (8 atoms, 160 k-points): 4 s on 4 vCPUs (AMD EPYC).", "Our DFT code, HSE06 single point with band energies (8 atoms, 108 k-points, bands at 1 k-point): 7 s on 16 vCPUs (AMD EPYC).", "Our DFT code, r²SCAN single point with band energies (8 atoms, 539 k-points, bands at 4 k-points): 5 s on 4 vCPUs (AMD EPYC).", "Our DFT code, r²SCAN DFPT Γ-point phonons, permittivity and Born charges with their ground state (8 atoms, 160 k-points, further k-points of its own for the field's response): 12 s on 4 vCPUs (AMD EPYC).", "pydefect, finite-size charge corrections, 37 runs: 2 to 5 s each on 4 vCPUs, summing to 87 s.", "Its runs, timed or not, include those on the perfect crystal, and any on an element, but not those behind its hull of competing phases."]}}